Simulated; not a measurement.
{"formula": "Fe2RhPd5", "space_group": "Pbam", "property": "plasma frequency and Fermi velocity", "method": {"name": "r²SCAN", "program": "The DFT code and BoltzTraP2 26.3.1", "known_error": "In our tests on 28 metals, its plasma frequencies missed the measured ones by 13% in the median and were mostly too high, most of all in the magnets Fe and FeSn, at 1.7 and 2.6 times the measured."}, "notes": ["BoltzTraP2 interpolated the bands from 2736 irreducible k-points. The sums over the Fermi surface are at 300 K, without spin–orbit coupling. The plasma frequency is Drude's, unscreened. All electrons are taken to have one mean free path λ, which isn't calculated. Correlations that make electrons heavier are left out.", "These are the figures of the magnetic order that is given, and can change much with that order.", "The remaining notes are on the crystal's structure and ground state.", "r²SCAN puts the magnetic metals Cr, Fe and Co too low in energy beside many of their compounds, so one that has been made can seem unstable, most of all where that element is among its competing phases.", "r²SCAN can give a metal moments that are too large, or that the real one lacks, and can choose the wrong order."], "caution": "The crystal's structure or ground state is in some doubt; see the notes after the results.", "structure": {"cell": {"a": 5.464, "b": 10.92, "c": 3.824}, "sites": [["Fe", "4g", 0.2397, 0.1221, 0], ["Rh", "2b", 0, 0, 0.5], ["Pd", "2d", 0, 0.5, 0.5], ["Pd", "4g", 0.2458, 0.3757, 0], ["Pd", "4h", 0.0079, 0.7506, 0.5]], "relaxed_in": "r²SCAN", "starting_structure": "a calculated one from the Alexandria database"}, "values": {"plasma_frequency_eV": 5.13, "rms_fermi_velocity_1e5_m_per_s": 5.15, "resistivity_times_mean_free_path_1e-16_ohm_m2": 12.2, "lowest_plasma_frequency_eV": 5.07, "highest_plasma_frequency_eV": 5.23, "resistivity_times_mean_free_path_along_best_axis_1e-16_ohm_m2": 11.6, "resistivity_times_mean_free_path_along_worst_axis_1e-16_ohm_m2": 12.9, "spin_polarisation_of_current_percent": 54}, "ground_state": {"method": "r²SCAN", "program": "dft", "energy_above_hull_meV_per_atom": 31, "magnetic_order": "ferromagnetic"}, "notes_on_the_results": {"notes": ["The plasma frequency is 5.23 eV along a, 5.11 along b and 5.07 along c, with a root mean square of 5.13.", "The resistivity times λ is 11.6 × 10⁻¹⁶ Ω m² along c, 12.2 along a and 12.9 along b, with a harmonic mean of 12.2.", "The mean plasma frequency is 4.50 eV for the majority spin and 2.47 eV for the minority spin, which add in squares. In these sums the two spins have 0.15 and 0.40 states per eV and atom, with root-mean-square velocities of 8.72 and 2.89 × 10⁵ m/s. With one relaxation time, the current's spin polarisation is 54%, in favour of the majority spin.", "The remaining notes are on the crystal's structure and ground state.", "The ground state leaves out spin–orbit coupling, which is strong on Rh, and can change or remove the moments, and with them the order and any gap."]}, "run_times": {"this_property": ["r²SCAN single point with band energies, 29 runs (16 atoms, 420 k-points, spin-polarised): from 59 s (bands at 219 k-points) to 2.9 min (bands at 160 k-points) on 16 vCPUs, summing to 53 min.", "BoltzTraP2, band interpolation and Boltzmann transport, 5 runs (16 atoms, 24 bands): from 20 s (165 irreducible k-points) to 86 s (2,736 irreducible k-points) on 4 vCPUs (AMD EPYC), summing to 3.2 min.", "Together these used 14 vCPU-hours."]}}